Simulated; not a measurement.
{"formula": "C20H14ClNO4", "space_group": "P-1", "property": "Bader charges", "method": {"name": "r²SCAN+rVV10, with Bader's analysis of the density", "program": "our DFT code", "known_error": "In our tests on over 100 crystals, our DFT code's and VASP's mean charges of an element differed by 0.01 e in the median, and by about 0.3 e at most, in perchlorates, where our DFT code's match a calculation with all the electrons."}, "notes": ["Sites are numbered by element in the order of the structure's list, and are given only where an element's atoms differ by 0.05 e or more.", "A Bader charge is not an oxidation state: in a salt it's usually smaller, and in an alloy it also counts how the atoms share the space.", "Our own script averages the atoms' charges, and gives any maximum of the density on a bond between two like atoms of a non-metal or metalloid to those atoms.", "The remaining notes are on the crystal's structure and ground state.", "In a crystal of molecules, the gap in r²SCAN+rVV10 was typically 35 to 45% narrower than by G₀W₀ in our tests."], "structure": {"cell": {"a": 7.792, "b": 8.287, "c": 13.575, "alpha": 84.64, "beta": 84.34, "gamma": 65.01}, "sites": [["C", "2i", 0.0154, 0.4534, 0.2307], ["C", "2i", 0.0269, 0.8356, 0.4144], ["C", "2i", 0.0278, 0.2962, 0.0549], ["C", "2i", 0.0519, 0.2123, 0.9638], ["C", "2i", 0.0668, 0.9633, 0.2415], ["C", "2i", 0.0687, 0.833, 0.0842], ["C", "2i", 0.0837, 0.6984, 0.4879], ["C", "2i", 0.129, 0.8176, 0.3227], ["C", "2i", 0.139, 0.6396, 0.8832], ["C", "2i", 0.1453, 0.5616, 0.7963], ["C", "2i", 0.182, 0.391, 0.1705], ["C", "2i", 0.1866, 0.3142, 0.0832], ["C", "2i", 0.2087, 0.0735, 0.8242], ["C", "2i", 0.2271, 0.1545, 0.9063], ["C", "2i", 0.2421, 0.5419, 0.4679], ["C", "2i", 0.2911, 0.6611, 0.306], ["C", "2i", 0.3481, 0.5215, 0.3777], ["C", "2i", 0.3422, 0.9786, 0.7437], ["C", "2i", 0.3866, 0.1758, 0.9385], ["C", "2i", 0.3973, 0.0478, 0.365], ["H", "2i", 0.0053, 0.7114, 0.5594], ["H", "2i", -0.0098, 0.4839, 0.7017], ["H", "2i", 0.031, 0.91, 0.7296], ["H", "2i", 0.0982, 0.0422, 0.5715], ["H", "2i", 0.1893, 0.9773, 0.2025], ["H", "2i", 0.214, 0.8143, 0.0668], ["H", "2i", 0.2633, 0.653, 0.9039], ["H", "2i", 0.2746, 0.5125, 0.7487], ["H", "2i", 0.3086, 0.4014, 0.1895], ["H", "2i", 0.2973, 0.1767, 0.3352], ["H", "2i", 0.3255, 0.9632, 0.3919], ["H", "2i", 0.3743, 0.6497, 0.2358], ["H", "2i", 0.4728, 0.3991, 0.3645], ["H", "2i", 0.4699, 0.0687, 0.4238], ["O", "2i", 0.3543, 0.2594, 0.0259], ["O", "2i", 0.3379, 0.8518, 0.7068], ["O", "2i", 0.4679, 0.0462, 0.713], ["O", "2i", 0.4547, 0.8705, 0.1012], ["N", "2i", 0.028, 0.0814, 0.8336], ["Cl", "2i", 0.3115, 0.367, 0.5579]], "relaxed_in": "r²SCAN+rVV10", "starting_structure": "a measured one from the Crystallography Open Database"}, "values": {"mean_charges_e": {"C": 0.26, "H": 0.08, "O": -1.19, "N": -1.28, "Cl": -0.25}, "charges_of_unlike_sites_e": {"C1": -0.04, "C2": -0.04, "C3": 0.03, "C4": 0.02, "C5": 0.31, "C6": 0.4, "C7": 0.01, "C8": -0.02, "C9": -0.02, "C10": -0.02, "C11": -0.01, "C12": 0.46, "C13": 0.43, "C14": 0.02, "C15": 0.03, "C16": -0.03, "C17": 0.0, "C18": 1.65, "C19": 1.56, "C20": 0.41, "H1": 0.07, "H2": 0.06, "H3": 0.1, "H4": 0.07, "H5": 0.11, "H6": 0.16, "H7": 0.06, "H8": 0.06, "H9": 0.07, "H10": 0.05, "H11": 0.06, "H12": 0.07, "H13": 0.12, "H14": 0.06, "O1": -1.16, "O2": -1.23, "O3": -1.13, "O4": -1.23}, "mean_basin_volumes_Å3": {"C": 9.6, "H": 6.4, "O": 15.9, "N": 10.6, "Cl": 28.6}}, "ground_state": {"method": "r²SCAN+rVV10", "program": "our DFT code", "energy_above_hull_meV_per_atom": 255, "magnetic_order": "none"}, "notes_on_the_results": {"notes": ["The basins leave out 3% of the cell, where the density is under 0.001 electrons per bohr³.", "The remaining notes are on the crystal's structure and ground state.", "Its volume ends 7% smaller than in the measured structure from which it began. The calculation leaves out thermal and zero-point expansion."]}, "run_times": {"this_property": ["Our DFT code, r²SCAN+rVV10 single point with Bader charges (80 atoms, 60 k-points): 73 s on 16 vCPUs (Intel Xeon)."]}}